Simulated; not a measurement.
{"formula": "HoAl3(BO3)4", "space_group": "R32", "property": "surface energy and band edges", "of": {"face": "(0 1 -1 2)", "terminations": ["O, with HoBO (out of HoAlB2O2) at 0.63 Å and O at 1.26 Å beneath it as cut", "O, with AlBO (out of HoAlB2O2) at 0.49 Å, O at 0.98 Å and O at 1.61 Å beneath it as cut"]}, "method": {"name": "r²SCAN on a slab, with HSE06 for the band edges that are marked so", "program": "our DFT code", "known_error": "In our tests on ten faces, ionisation energies were on average 0.4 eV off in HSE06 and 0.8 in r²SCAN, and up to 1.1 and 1.7 too low (MgO), and seven faces' affinities 0.3 and 0.4 eV off on average, and up to 0.9 and 1.2; the surface energy is untested."}, "notes": ["The band edges are the crystal's own, and leave out the face's states in the gap, which either side may hold.", "The cut isn't flat, but goes round some atoms.", "The cut breaks 11.0 Al–O (1.86 to 1.93 Å) and 3.7 Ho–O (2.31 Å) bonds per nm², for the two new faces together.", "The slab's two sides differ, so its energy and stress are their means, and any pair of numbers is in the order of the terminations.", "The band edges leave out the 4f levels of Ho, which may really lie in the gap and set the ionisation energy or the affinity.", "The slab is bare and stoichiometric. A learned potential (PET-OMat) chose its cut and starting positions, from which r²SCAN relaxed it, with its middle held. A reconstruction may have been missed.", "The remaining notes are on the crystal's structure and ground state.", "Ho is calculated as trivalent, with its 4f electrons held in the core, so their moment and levels are left out. Its PAW file is pslibrary's, regenerated with an added f projector that was set by agreement with VASP.", "The gap in r²SCAN is usually too narrow, but the 4f levels that are left out, above all Pr's and Tb's, can really lie inside a wide gap, and make the real one narrower still."], "caution": "Some of these results are doubtful; see the notes after them.", "structure": {"cell": {"a": 9.276, "c": 7.208}, "sites": [["Ho", "3a", 0, 0, 0], ["Al", "9d", 0.5556, 0, 0], ["B", "3b", 0, 0, 0.5], ["B", "9e", 0.4433, 0, 0.5], ["O", "9e", 0.5916, 0, 0.5], ["O", "9e", 0.8512, 0, 0.5], ["O", "18f", 0.033, 0.2164, 0.1872]], "relaxed_in": "r²SCAN", "starting_structure": "a measured one from the Crystallography Open Database", "slab": {"atoms": 120, "thickness_A": 19.7, "surface_cell": {"a": 5.87, "b": 9.28, "gamma": 90.0}}}, "values": {"mean_surface_energy_J_per_m2": 1.3, "ionisation_energy_eV": [7.58, 7.75], "electron_affinity_eV": [1.27, 1.45], "ionisation_energy_hse06_eV": [8.46, 8.63], "electron_affinity_hse06_eV": [0.93, 1.1], "filled_surface_states_above_valence_top_eV": 0.97, "empty_surface_states_below_conduction_bottom_eV": 0.67, "mean_tensile_surface_stress_averaged_over_directions_N_per_m": 1.1, "outer_atoms_move_out_from_slab_middle_A": [{"O": 0.02}, {"O": -0.01}]}, "ground_state": {"method": "r²SCAN", "program": "our DFT code", "energy_above_hull_meV_per_atom": 0, "magnetic_order_without_4f_moments": "none"}, "notes_on_the_results": {"notes": ["The gap is wider than any in our tests, so the band edges may be off by more than in those."]}, "run_times": {"this_property": ["The learned potential PET-OMat, first guess at the structure, which DFT may not use (20 atoms): 14 s on 4 vCPUs (AMD EPYC).", "The learned potential PET-OMat, screening and relaxations of candidate slabs, 4 runs: from 1.9 min (at most 128 atoms, 1 face) to 9.0 min (at most 128 atoms, 12 faces) on 16 vCPUs, summing to 23 min.", "Our DFT code, r²SCAN single point, 16 runs (cell with vacuum): from 10 s (40 atoms, 9 k-points) to 96 s (160 atoms, 8 k-points) on 16 vCPUs (AMD EPYC), summing to 11 min.", "Our DFT code, r²SCAN single point, 3 runs (20 atoms): from 10 s (80 k-points) to 17 s (96 k-points) on 4 vCPUs (AMD EPYC), summing to 43 s.", "Our DFT code, r²SCAN relaxation in a fixed cell, 8 runs (cell with vacuum): from 18 s (40 atoms, 9 k-points, 6 steps) to 1.9 min (160 atoms, 6 k-points, 7 steps) on 16 vCPUs (AMD EPYC), summing to 7.0 min.", "Our DFT code, r²SCAN single point with band energies, 4 runs (cell with vacuum): from 58 s (60 atoms, 16 k-points, bands at 38 k-points) to 3.5 min (160 atoms, 8 k-points, bands at 22 k-points) on 16 vCPUs (AMD EPYC), summing to 9.9 min.", "Our DFT code, r²SCAN single point with band energies, 2 runs (20 atoms, bands at 1 k-point): 6 s (28 k-points) and 7 s (54 k-points) on 4 vCPUs (AMD EPYC).", "Our DFT code, HSE06 single point with band energies (20 atoms, 28 k-points, bands at 4 k-points): 51 s on 16 vCPUs (AMD EPYC).", "Our DFT code, HSE06 single point, 4 runs (cell with vacuum): from 6.3 min (40 atoms, 9 k-points) to 21 min (80 atoms, 6 k-points) on 16 vCPUs (AMD EPYC), summing to 62 min.", "Together these used 30 vCPU-hours.", "These runs were for 4 cuts of its faces together."]}}